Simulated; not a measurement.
{"formula": "BaMn2C2", "space_group": "I4/mmm", "property": "electric field gradients and quadrupole couplings", "method": {"name": "r²SCAN", "program": "dft", "known_error": "In our tests on 74 crystals, none a known magnet or with a U, 83 quadrupole couplings lay typically 10% from the measured ones, but small ones can be far off, and in four salts with nearly degenerate d orbitals Fe's Mössbauer splittings were mostly 1.6 to 3 times too large."}, "notes": ["The gradients are for atoms at rest. Vzz is the tensor's principal value of largest size. A coupling is the size of eQVzz/h, for the isotope's tabulated quadrupole moment Q (Stone, IAEA, INDC(NDS)-0833, 2021).", "The gradients are those of the magnetic state, whose order, uneven filling of the orbitals or slight distortion can give a site a gradient or an asymmetry that the structure's symmetry forbids. Where it makes a site's atoms differ, the largest is given. An NQR line leaves out the hyperfine field of that order, which would split it.", "The remaining notes are on the crystal's structure and ground state.", "r²SCAN can give a metal moments that are too large, or that the real one lacks, and can choose the wrong order."], "caution": "Some of these results are doubtful; see the notes after them.", "structure": {"cell": {"a": 3.693, "c": 11.207}, "sites": [["Ba", "2a", 0, 0, 0], ["Mn", "4d", 0, 0.5, 0.25], ["C", "4e", 0, 0, 0.3189]], "relaxed_in": "r²SCAN", "starting_structure": "a guess, made by putting other elements into a structure that a learned potential had relaxed, and scaling its cell"}, "values": {"sites": {"Ba": {"Vzz_1e21_V_per_m2": -16.2, "asymmetry": 0.0, "isotope": "137Ba", "quadrupole_coupling_size_MHz": 92.6, "highest_NQR_line_MHz": 46.3}, "Mn": {"Vzz_1e21_V_per_m2": 8.84, "asymmetry": 0.0, "Vzz_axis": "along c", "isotope": "55Mn", "quadrupole_coupling_size_MHz": 70.5, "highest_NQR_line_MHz": 21.2}, "C": {"Vzz_1e21_V_per_m2": 2.01, "asymmetry": 0.0}}}, "ground_state": {"method": "r²SCAN", "program": "dft", "energy_above_hull_meV_per_atom": 43, "magnetic_order": "antiferromagnetic"}, "notes_on_the_results": {"notes": ["By Löwdin's projections, Mn's d orbitals hold 5.63 electrons, and dxy + dx²−y² − (dxz + dyz)/2 − dz² is −0.03, with z along the axis of Vzz. These counts move charge from anions to cations, so they compare only between sites with like neighbours, and to about 0.03 electron. A positive imbalance makes Vzz more positive, but uneven p orbitals, which aren't counted, often outweigh it.", "At Ba and C, a coarser mesh of k-points may change the gradient by up to a quarter, or by 0.04 × 10²¹ V/m² where it is small."]}, "run_times": {"this_property": ["r²SCAN single point with electric field gradients (5 atoms, 6,561 k-points, spin-polarised): 52 s on 16 vCPUs (AMD EPYC).", "r²SCAN single point with electric field gradients (5 atoms, 2,304 k-points, spin-polarised): 67 s on 4 vCPUs (AMD EPYC).", "r²SCAN single point (5 atoms, 1,200 k-points, spin-polarised): 44 s on 4 vCPUs (AMD EPYC).", "Together these used 21 vCPU-minutes."]}}